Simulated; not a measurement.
{"formula": "Ti3Fe4As4", "space_group": "Pm", "property": "electric field gradients and quadrupole couplings", "method": {"name": "r²SCAN", "program": "dft", "known_error": "In our tests on 74 crystals, none a known magnet or with a U, 83 quadrupole couplings lay typically 10% from the measured ones, but small ones can be far off, and in four salts with nearly degenerate d orbitals Fe's Mössbauer splittings were mostly 1.6 to 3 times too large."}, "notes": ["The gradients are for atoms at rest. Vzz is the tensor's principal value of largest size. A coupling is the size of eQVzz/h, for the isotope's tabulated quadrupole moment Q (Stone, IAEA, INDC(NDS)-0833, 2021). A site's number counts its element's sites in the structure's order.", "The gradients are those of the magnetic state, whose order, uneven filling of the orbitals or slight distortion can give a site a gradient or an asymmetry that the structure's symmetry forbids. Where it makes a site's atoms differ, the largest is given. An NQR line leaves out the hyperfine field of that order, which would split it.", "The remaining notes are on the crystal's structure and ground state.", "r²SCAN puts the magnetic metals Cr, Fe and Co too low in energy beside many of their compounds, so one that has been made can seem unstable, most of all where that element is among its competing phases.", "r²SCAN can give a metal moments that are too large, or that the real one lacks, and can choose the wrong order."], "caution": "Some of these results are doubtful; see the notes after them.", "values": {"sites": {"Ti1": {"Vzz_1e21_V_per_m2": -1.92, "asymmetry": 0.44, "isotope": "49Ti", "quadrupole_coupling_size_MHz": 11.4, "highest_NQR_line_MHz": 2.4}, "Ti2": {"Vzz_1e21_V_per_m2": -1.93, "asymmetry": 0.49, "isotope": "49Ti", "quadrupole_coupling_size_MHz": 11.5, "highest_NQR_line_MHz": 2.41}, "Ti3": {"Vzz_1e21_V_per_m2": -2.07, "asymmetry": 0.56, "isotope": "49Ti", "quadrupole_coupling_size_MHz": 12.3, "highest_NQR_line_MHz": 2.56}, "Fe1": {"Vzz_1e21_V_per_m2": -2.91, "asymmetry": 0.25}, "Fe2": {"Vzz_1e21_V_per_m2": -2.77, "asymmetry": 0.58}, "Fe3": {"Vzz_1e21_V_per_m2": -1.84, "asymmetry": 0.69}, "Fe4": {"Vzz_1e21_V_per_m2": 2.33, "asymmetry": 0.98}, "As1": {"Vzz_1e21_V_per_m2": -2.87, "asymmetry": 0.7, "Vzz_axis": "towards a neighbouring Fe", "isotope": "75As", "quadrupole_coupling_size_MHz": 21.6, "highest_NQR_line_MHz": 11.7}, "As2": {"Vzz_1e21_V_per_m2": -9.51, "asymmetry": 0.67, "Vzz_axis": "towards a neighbouring Ti", "isotope": "75As", "quadrupole_coupling_size_MHz": 71.5, "highest_NQR_line_MHz": 38.3}, "As3": {"Vzz_1e21_V_per_m2": 5.43, "asymmetry": 0.54, "Vzz_axis": "towards a neighbouring Fe", "isotope": "75As", "quadrupole_coupling_size_MHz": 40.8, "highest_NQR_line_MHz": 21.4}, "As4": {"Vzz_1e21_V_per_m2": 3.83, "asymmetry": 0.5, "Vzz_axis": "at 34° to its shortest bond (to Fe)", "isotope": "75As", "quadrupole_coupling_size_MHz": 28.8, "highest_NQR_line_MHz": 15.0}}}, "structure": {"cell": {"a": 6.307, "b": 3.565, "c": 7.43, "beta": 90.82}, "sites": [["Ti", "1a", 0, 0, 0], ["Ti", "1a", 0.4948, 0, 0.15], ["Ti", "1b", 0.6003, 0.5, 0.4958], ["Fe", "1a", 0.4388, 0, 0.7641], ["Fe", "1a", 0.9213, 0, 0.3789], ["Fe", "1b", 0.1846, 0.5, 0.2674], ["Fe", "1b", 0.675, 0.5, 0.872], ["As", "1a", 0.2969, 0, 0.4665], ["As", "1a", 0.8283, 0, 0.6883], ["As", "1b", 0.2873, 0.5, 0.9448], ["As", "1b", 0.7934, 0.5, 0.1843]], "relaxed_in": "r²SCAN", "starting_structure": "a calculated one from the Open Quantum Materials Database"}, "ground_state": {"method": "r²SCAN", "program": "dft", "energy_above_hull_meV_per_atom": 38, "magnetic_order": "antiferromagnetic"}, "notes_on_the_results": {"notes": ["By Löwdin's projections, As2's p orbital along the axis of Vzz holds 1.38 electrons, and the two across it 1.27 each on average; As3's p orbital along the axis of Vzz holds 1.32 electrons, and the two across it 1.36 each on average; As4's p orbital along the axis of Vzz holds 1.35 electrons, and the two across it 1.36 each on average. These counts move charge from anions to cations, so they compare only between sites with like neighbours, and to about 0.03 electron. In our tests an imbalance of under 0.2 electron followed the gradient poorly.", "At Ti1, Ti2, Ti3, Fe1, Fe2, Fe3 and Fe4, a coarser mesh of k-points may change the gradient by up to a quarter, or by 0.04 × 10²¹ V/m² where it is small.", "Where the asymmetry is near 1, Vzz's sign and axis say little."]}, "run_times": {"this_property": ["r²SCAN single point with electric field gradients, 2 runs (22 atoms, spin-polarised): 1.9 min (256 k-points) and 4.7 min (546 k-points) on 16 vCPUs (AMD EPYC).", "r²SCAN single point (22 atoms, 256 k-points, spin-polarised): 2.9 min on 16 vCPUs (AMD EPYC).", "Together these used 2.5 vCPU-hours."]}}